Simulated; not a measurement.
{"formula": "La3SbO3", "space_group": "C2/m", "property": "band gap under pressure", "method": {"name": "r²SCAN, from cells of slightly less and more volume with the shape and atoms relaxed, at 0 K", "program": "dft", "known_error": "In our tests of r²SCAN on nine mostly stiff crystals without moments, the gap's dE/d ln V was on average 1.0 eV from the measured one and its dE/dP 7 meV per GPa, though a soft crystal's error per GPa can be many times that."}, "notes": ["The slopes leave out spin–orbit coupling, which can change them."], "caution": "Some of these results are doubtful; see the notes after them.", "structure": {"cell": {"a": 13.896, "b": 4.123, "c": 12.378, "beta": 118.66}, "sites": [["La", "4i", 0.1192, 0, 0.4443], ["La", "4i", 0.128, 0, 0.8989], ["La", "4i", 0.3463, 0, 0.7934], ["Sb", "4i", 0.377, 0, 0.3171], ["O", "4i", 0.0639, 0, 0.2022], ["O", "4i", 0.3105, 0, 0.5891], ["O", "4i", 0.3393, 0, 0.9883]], "relaxed_in": "r²SCAN", "starting_structure": "a measured one from the Crystallography Open Database"}, "values": {"gap_slope_with_pressure_meV_per_GPa": 5.3, "gap_slope_with_log_volume_eV": -0.45, "least_direct_gap_slope_with_log_volume_eV": -0.85, "hydrostatic_bulk_modulus_GPa": 84.8}, "ground_state": {"method": "r²SCAN", "program": "dft", "energy_above_hull_meV_per_atom": 0, "band_gap_eV": 0.99, "band_gap_with_spin_orbit_eV": 0.96, "magnetic_order": "none"}, "notes_on_the_results": {"notes": ["With 2% less and more volume (steps of 0.02 in ln V), and the shape and atoms relaxed, the pressure changes by +1.76 and −1.63 GPa, which is a bulk modulus of 84.8 GPa. Each 1% of volume changes a by 0.39%, b by 0.18% and c by 0.40%, and the angles too.", "The r²SCAN gap changes by +6 meV when squeezed and by −12 meV when stretched, so dE/d ln V is −0.45 eV and dE/dP is 5.3 meV per GPa. The two sides differ, so that slope is rough.", "The least direct gap changes by +15 meV when squeezed and by −19 meV when stretched, so its dE/d ln V is −0.85 eV and its dE/dP is 10.0 meV per GPa.", "A slope of under 1 eV in the volume is within the method's error, so even its sign is unsure.", "The remaining notes are on the crystal's structure and ground state.", "At its size, the gap in r²SCAN is typically 20 to 40% too narrow, by our tests, and can be under half the real one."]}, "run_times": {"this_property": ["r²SCAN relaxation in a fixed cell, 9 runs (14 atoms, 135 k-points): from 18 s (3 steps) to 45 s (7 steps) on 16 vCPUs (AMD EPYC), summing to 4.6 min.", "r²SCAN single point with band energies (14 atoms, 36 k-points, bands at 38 k-points): 15 s on 4 vCPUs (AMD EPYC).", "r²SCAN single point with band energies, 2 runs (14 atoms, 80 k-points): 8 s (bands at 38 k-points) and 8 s (bands at 61 k-points) on 16 vCPUs (AMD EPYC).", "Together these used 79 vCPU-minutes."]}}